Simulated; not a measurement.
{"formula": "InSb2S4I", "space_group": "C2/m", "property": "refractive index and optical absorption", "method": {"name": "r²SCAN+rVV10 by independent particles, moved to HSE06's gap, without excitons, local fields, phonons or spin–orbit coupling", "program": "dft", "known_error": "In our tests on 54 crystals with direct gaps over 1.2 eV, it missed the refractive index measured below the gap by 3% on average, while Abbe numbers were about a quarter too high, and absorption near the edge was often only half the measured."}, "notes": ["Local fields would lower the index and the absorption most for light polarised perpendicular to its layers. In our tests on four layered semiconductors, that index less the one within the layers was 0.2 to 0.6 too high, so a large birefringence may be half the real one, and a small one many times too small or of the wrong sign. If p, d or f levels of Sb and I form a band edge, spin–orbit coupling mixes them, which can brighten a weak or forbidden transition, though not one that parity forbids, and can shrink the spread between polarisations.", "The onsets share the error of HSE06's gap. In our tests on 150 semiconductors to which it gave 1 to 4 eV, HSE06 missed the measured gap by 0.3 eV on average, and was up to about 1 eV too narrow in ionic ones.", "Coordinates of k are in the reciprocal axes of the conventional cell.", "The remaining notes are on the crystal's structure and ground state.", "Without spin–orbit coupling, a narrow gap in r²SCAN+rVV10 of a compound of Sb, Te, Hg or Tl can be too wide as well as too narrow.", "With spin–orbit coupling a gap in r²SCAN+rVV10 is usually too narrow, so it needn't be nearer the real one than the gap without."], "caution": "Some of these results are doubtful; see the notes after them.", "structure": {"cell": {"a": 12.59, "b": 3.851, "c": 9.307, "beta": 115.44}, "sites": [["In", "2a", 0, 0, 0], ["Sb", "4i", 0.217, 0, 0.7641], ["S", "4i", 0.1665, 0, 0.2903], ["S", "4i", 0.3781, 0, 0.0545], ["I", "2d", 0, 0.5, 0.5]], "relaxed_in": "r²SCAN+rVV10", "starting_structure": "a calculated one, made by putting other elements into a structure from the Materials Project or the Crystallography Open Database and relaxing it with the learned potential PET-OMat"}, "values": {"refractive_index_at_long_wavelengths": 3.16, "electronic_permittivity": 10.0, "refractive_index_at_589_nm": 3.79, "refractive_index_at_589_nm_by_polarisation": {"at 22° from c": 3.56, "along b": 3.86, "at 47° from a": 3.95}, "birefringence_at_long_wavelengths": 0.28, "birefringence_at_589_nm": 0.392, "abbe_number": null, "onset_of_direct_absorption_at_1_per_μm_eV": 1.89, "onset_above_band_gap_eV": 0.46, "onset_of_direct_absorption_at_10_per_μm_eV": 2.54, "direct_absorption_at_589_nm_per_μm": 3.2, "efficiency_of_an_ideal_solar_cell_0.5_μm_thick_by_direct_absorption_percent": 19.9}, "ground_state": {"method": "r²SCAN+rVV10", "program": "dft", "energy_above_hull_meV_per_atom": 35, "magnetic_order": "none"}, "notes_on_the_results": {"notes": ["Every transition is moved up by 0.40 eV, which makes the least direct gap 1.55 eV, as in HSE06. The band gap in HSE06 is 1.43 eV, and without phonons nothing is absorbed between the two.", "The transition across r²SCAN+rVV10's least direct gap, at a point near k = (0.38, 0, −0.39), is weak: its Kane energy 2|p|²/m is 0.03 eV, as a mean over polarisations. The first transition at that point whose mean Kane energy is 1 eV or more lies 1.98 eV higher.", "Direct absorption that is under 1 per μm, but can still matter in a thick piece, begins at the least direct gap of 1.55 eV.", "Some polarisation reaches 1 per μm at 1.76 eV, and at 2.04 eV all of them do, a spread of 0.29 eV. The first polarisation lies at 14° from c and the last at 51° from a, 78° apart.", "Up to 9 eV, the mean ε₂, smoothed by 0.1 eV, has peaks of 19 at 3.6 eV and 5.6 at 7.6 eV.", "Light of 589 nm lies above the direct gap, so the index there is the real part of a complex one, which we haven't tested and which can change fast with the wavelength. The mean index rises by 0.5317 from 656 to 486 nm, for an Abbe number of 5.3, which doesn't count, since the crystal absorbs at or near those wavelengths.", "Sunlight (AM1.5G) offers 31.5 mA/cm² above the band gap of 1.43 eV, of which a film 500 nm thick on a mirror, with no reflection at its front, absorbs 19.3 by direct transitions. With only the radiative loss of a perfect absorber with that gap, a film's efficiency would be 19.9%.", "Spin–orbit coupling, which is left out, narrows the least direct gap by 0.17 eV, and may move the onsets by as much. The absorption at 589 nm could then be much stronger."]}, "run_times": {"this_property": ["HSE06 single point with band energies (8 atoms, 108 k-points, bands at 8 k-points): 40 s on 16 vCPUs (Intel Xeon Platinum 8488C).", "r²SCAN+rVV10 single point with independent-particle optics (8 atoms, 108 k-points, 80 bands, k·p interpolation between the k-points): 63 s on 4 vCPUs (Intel Xeon).", "r²SCAN+rVV10 single point with independent-particle optics (8 atoms, 108 k-points, 1 k-point for the optics, 13 empty bands): 34 s on 4 vCPUs (Intel Xeon).", "Together these used 17 vCPU-minutes."]}}